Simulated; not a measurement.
{"formula": "Zr2ON2", "space_group": "Pnma", "property": "electric field gradients and quadrupole couplings", "method": {"name": "r²SCAN", "program": "dft", "known_error": "In our tests on 74 crystals, 83 quadrupole couplings of various elements lay typically 10% from the measured ones, and within 25% four times in five, though small ones can be far off."}, "notes": ["The gradients are for atoms at rest. Vzz is the tensor's principal value of largest size. A coupling is the size of eQVzz/h, for the isotope's tabulated quadrupole moment Q (Stone, IAEA, INDC(NDS)-0833, 2021). A site's number counts its element's sites in the structure's order."], "caution": "The crystal's structure or ground state is in some doubt; see the notes after the results.", "values": {"sites": {"Zr1": {"Vzz_1e21_V_per_m2": -5.96, "asymmetry": 0.71, "isotope": "91Zr", "quadrupole_coupling_size_MHz": 25.4, "highest_NQR_line_MHz": 7.04}, "Zr2": {"Vzz_1e21_V_per_m2": 7.57, "asymmetry": 0.58, "isotope": "91Zr", "quadrupole_coupling_size_MHz": 32.2, "highest_NQR_line_MHz": 9.13}, "O": {"Vzz_1e21_V_per_m2": 2.14, "asymmetry": 0.29, "isotope": "17O", "quadrupole_coupling_size_MHz": 1.32, "highest_NQR_line_MHz": 0.39}, "N1": {"Vzz_1e21_V_per_m2": -1.49, "asymmetry": 0.41, "Vzz_axis": "towards a neighbouring Zr", "isotope": "14N", "quadrupole_coupling_size_MHz": 0.738, "highest_NQR_line_MHz": 0.629}, "N2": {"Vzz_1e21_V_per_m2": -1.48, "asymmetry": 0.24, "Vzz_axis": "towards a neighbouring Zr", "isotope": "14N", "quadrupole_coupling_size_MHz": 0.729, "highest_NQR_line_MHz": 0.59}}}, "structure": {"cell": {"a": 8.533, "b": 3.126, "c": 8.467}, "sites": [["Zr", "4c", 0.0046, 0.25, 0.1781], ["Zr", "4c", 0.1811, 0.25, 0.5016], ["O", "4c", 0.2743, 0.25, 0.1894], ["N", "4c", 0.1234, 0.25, 0.9441], ["N", "4c", 0.4524, 0.25, 0.8671]], "relaxed_in": "r²SCAN", "starting_structure": "a calculated one from the Materials Project"}, "ground_state": {"method": "r²SCAN", "program": "dft", "energy_above_hull_meV_per_atom": 100, "magnetic_order": "none"}, "notes_on_the_results": {"notes": ["By Löwdin's projections, N1's p orbital along the axis of Vzz holds 1.43 electrons, and the two across it 1.40 each on average; N2's p orbital along the axis of Vzz holds 1.46 electrons, and the two across it 1.41 each on average. These counts move charge from anions to cations, so they compare only between sites with like neighbours, and to about 0.03 electron. In our tests an imbalance of under 0.2 electron followed the gradient poorly.", "The remaining notes are on the crystal's structure and ground state.", "The crystal lies 100 meV per atom above another structure of this formula, one from the Materials Project in space group P1.", "In r²SCAN, a gap as narrow as this crystal's is often half the real one, or less."]}, "run_times": {"this_property": ["r²SCAN single point with electric field gradients (20 atoms, 162 k-points): 26 s on 4 vCPUs (Intel Xeon).", "r²SCAN single point (20 atoms, 162 k-points): 37 s on 4 vCPUs (Intel Xeon).", "Together these used 4.2 vCPU-minutes."]}}